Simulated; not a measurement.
{"material": "amorphous SiO₂/largely crystalline HfO₂ with an oxide layer of 75% Zr and 25% Pb", "family": "dipole layers between amorphous silica and largely crystalline hafnia", "design": {"dopant": "Zr", "codopant": "Pb", "share": 25}, "added_cations_1e14_per_cm2": {"Pb": 1.81, "Zr": 5.44}, "method": "Learned potentials made this structure. NEP89 quenched the two films, and PET-MAD relaxed them, and then, with every mass set to 25 u, melted the middle of the stack at 5000 K, held it at 3200 K for 4.5 ps, cooled it to 1400 K in 9 ps and then to 100 K, and relaxed it. r²SCAN at 500 eV (PAW, Γ point, dipole correction) then relaxed it for up to 12 steps, towards 0.12 eV/Å. Atoms tagged 0 stayed where the potentials put them, and those tagged 2 moved as one body. The undoped stacks' and crystalline oxides' values were calculated beforehand in the DFT code, with the same PAW files. A threshold shift is the vacuum step of a blank, which is the same stack with a layer of HfO₂, less this stack's.", "check_against_measurements": "This method missed its check: for six elements, differences between mean shifts were 0.32 V off, where 0.25 was allowed and predicting no change gives 0.44. That supports a large change's direction, and not its size. The other quantities are unchecked. No measured shift was compared for Pb. No measured shift was compared for Zr.", "limits": "There is no silicon channel, gate metal or fixed charge, and the layer was put at the interface by hand. The potentials have no explicit long-range electrostatics. PET-MAD's energies favour large dipoles more than r²SCAN's do, so it probably exaggerates differences between layers. The slab's free faces can set its gap. The melt's height is fixed by an assumed volume for each oxide, which the added thickness mostly repeats.", "note": "This is one small glass. Its step scatters from glass to glass by 0.6 to 1.2 V, depending on the layer, so only the mean of many is a prediction. A state's shares are as the DFT code divides it among the atoms, and another division would give other shares.", "zero_of_the_shifts": "The blank only adds HfO₂ to HfO₂, which should shift nothing, yet its vacuum step lies 0.26 ± 0.05 V from that of the stack with no layer, for an unknown cause. So the zero of these shifts is unsure by about that much, and those from the blank were mostly more negative than the measured ones. This layer's mean shift is negative from the blank and positive from the stack with no layer, so the calculation doesn't show which way it moves a threshold.", "threshold_shift_of_all_cells_V": {"mean": -0.246, "standard_error": 0.059, "cells": 128, "mean_from_the_stack_with_no_layer": 0.019}, "r2SCAN": {"vacuum_step_hafnia_less_silica_eV": -1.92, "slab_gap_eV": 3.765, "highest_filled_state_shares": {"Si": 0.01, "O": 0.81, "Hf": 0.01, "Zr": 0.03, "Pb": 0.15}, "lowest_empty_state_shares": {"Si": 0.0, "O": 0.39, "Hf": 0.61, "Zr": 0.0, "Pb": 0.0}, "threshold_shift_V": 0.293, "largest_force_left_eV_per_angstrom": 0.084, "dopants": {"Pb": {"effective_coordination_number": 3.59, "oxygen_bond_angstrom": 2.407, "share_of_its_oxygens_on_Si": 0.67, "share_of_its_oxygens_on_Hf": 0.22}, "Zr": {"effective_coordination_number": 5.55, "oxygen_bond_angstrom": 2.099, "share_of_its_oxygens_on_Si": 0.36, "share_of_its_oxygens_on_Hf": 0.48}}, "Si_O_Si_bridges": 42, "oxygens_on_one_Si": 12, "O_O_bonds": 0}, "structure_from_the_learned_potentials": {"cell_angstrom": [10.5, 10.5, 29.0], "elements": "Si Si O O Si O O Si O Si Si Si O O O O Si Si O O O O Si O O O O O Si O Si O O O O O Si O Si O Si O O O O O O O O O Si O Si Si Si Si O Si O O O O O Si Si O O O O O O Si O O O O O O Hf O O O O O Hf O O Hf O Hf O O Hf O O O Hf Hf O Hf Hf O O Hf O O O O Hf Hf O Hf Hf Hf O O O O Hf O O O O O O O Hf O Hf Hf O O Hf O O O O Hf Hf Hf O Hf O O Zr O O Zr Zr O O O O O O Zr O Pb O O Zr O O O Pb Zr", "tags": "1001111011100101110100101010010110101001110001111110100011100001001110101122122121122222211111211212222112122221212111122211111121222121212111221111111111111111111111", "positions_angstrom": [[7.844, 2.514, 11.179], [10.06, 7.42, 6.116], [2.42, 7.739, 7.254], [3.581, 8.204, 9.62], [7.043, 6.583, 16.507], [0.612, 3.459, 9.253], [6.027, 5.829, 9.731], [6.4, 3.985, 6.662], [5.657, 10.071, 10.465], [2.362, 1.542, 11.734], [8.612, 9.494, 13.049], [7.18, 6.887, 5.81], [9.618, 8.591, 7.168], [7.254, 2.734, 12.657], [2.889, 2.609, 8.178], [0.664, 9.542, 9.751], [0.311, 3.549, 10.829], [7.271, 4.825, 9.372], [6.654, 5.325, 5.72], [0.284, 5.089, 11.309], [2.307, 5.9, 5.459], [6.117, 7.909, 5.079], [4.884, 5.269, 10.783], [0.992, 3.598, 6.652], [4.148, 4.137, 9.854], [8.722, 7.001, 5.25], [9.928, 7.446, 10.835], [6.251, 1.048, 8.226], [8.091, 9.01, 7.532], [5.567, 4.958, 12.217], [3.432, 8.661, 8.104], [2.337, 1.006, 10.222], [2.827, 2.1, 15.15], [0.709, 1.144, 8.1], [6.988, 3.497, 10.237], [4.889, 4.062, 7.232], [9.416, 5.969, 11.178], [2.571, 5.163, 7.933], [4.986, 8.916, 5.704], [1.842, 8.152, 11.646], [1.601, 0.169, 9.061], [7.271, 8.877, 12.277], [0.806, 8.001, 5.212], [0.138, 6.085, 6.877], [6.625, 2.439, 6.081], [8.954, 8.65, 14.437], [7.701, 1.054, 10.545], [9.982, 9.525, 12.173], [9.4, 2.869, 11.152], [8.635, 5.513, 9.841], [3.356, 7.816, 11.166], [2.778, 10.134, 8.097], [0.39, 8.706, 11.118], [1.266, 2.675, 7.987], [3.678, 4.028, 8.298], [6.469, 0.862, 6.601], [3.642, 6.235, 11.208], [5.782, 9.516, 12.0], [8.586, 5.728, 12.572], [7.447, 4.266, 7.862], [7.717, 10.283, 6.545], [4.834, 8.659, 7.31], [3.55, 8.438, 5.017], [6.81, 0.198, 9.522], [1.484, 5.181, 6.707], [7.299, 7.582, 7.295], [1.397, 2.852, 11.781], [7.791, 9.503, 9.024], [2.346, 5.282, 15.975], [5.354, 0.035, 5.676], [4.48, 8.526, 12.11], [2.321, 7.546, 5.64], [5.434, 3.392, 14.441], [5.505, 0.117, 13.162], [3.623, 4.346, 23.932], [6.068, 7.84, 23.979], [7.532, 0.831, 20.342], [6.388, 6.088, 22.167], [7.505, 0.84, 22.447], [2.787, 8.186, 17.48], [3.667, 6.085, 21.971], [10.298, 1.156, 20.295], [10.146, 7.647, 19.996], [8.922, 9.588, 21.97], [7.505, 4.339, 22.453], [8.876, 7.84, 23.928], [3.622, 0.841, 23.922], [2.256, 7.837, 22.449], [6.063, 0.836, 23.972], [8.864, 2.453, 19.79], [5.154, 9.47, 19.006], [5.134, 0.929, 15.59], [10.079, 9.785, 20.098], [1.999, 0.341, 12.728], [8.87, 0.842, 23.924], [8.751, 9.778, 18.556], [3.606, 5.882, 19.947], [10.17, 6.088, 23.556], [10.45, 3.739, 15.862], [2.256, 4.339, 22.453], [4.921, 9.586, 23.551], [6.387, 2.59, 22.165], [1.142, 9.589, 22.169], [4.059, 2.153, 16.779], [2.514, 2.982, 18.028], [6.067, 4.335, 23.983], [8.252, 0.479, 13.475], [8.915, 2.593, 21.971], [4.919, 6.087, 23.559], [2.253, 0.84, 22.451], [3.666, 2.596, 21.972], [1.006, 7.427, 18.482], [7.508, 7.838, 22.452], [3.475, 2.66, 19.837], [1.137, 6.088, 22.162], [7.975, 4.362, 20.218], [10.156, 2.956, 18.329], [10.195, 5.788, 18.272], [6.114, 4.007, 18.462], [8.874, 4.346, 23.929], [3.669, 9.586, 21.966], [1.136, 2.589, 22.162], [2.732, 0.836, 20.349], [2.272, 5.83, 18.402], [2.59, 7.78, 20.215], [2.362, 4.297, 20.406], [8.944, 9.461, 16.354], [7.624, 8.032, 16.926], [10.169, 9.588, 23.558], [8.683, 6.198, 19.594], [0.818, 7.836, 23.979], [0.812, 0.84, 23.98], [4.918, 2.589, 23.558], [4.851, 4.091, 16.97], [0.817, 4.336, 23.979], [4.922, 4.239, 20.076], [3.626, 7.839, 23.921], [1.66, 9.884, 16.62], [10.167, 2.589, 23.556], [6.968, 9.577, 19.524], [5.022, 2.123, 18.663], [3.236, 9.661, 19.347], [6.392, 9.587, 22.159], [8.916, 6.09, 21.97], [9.158, 2.319, 16.539], [2.641, 9.571, 15.005], [3.091, 0.379, 17.634], [1.072, 4.272, 17.4], [6.787, 1.452, 14.463], [7.916, 3.076, 15.108], [1.142, 9.541, 18.887], [7.477, 7.79, 20.269], [7.662, 2.671, 18.096], [4.866, 6.348, 18.546], [0.19, 8.304, 16.779], [3.768, 6.394, 16.846], [7.797, 5.853, 15.232], [3.308, 3.968, 13.719], [10.435, 0.509, 16.413], [3.739, 2.082, 12.41], [6.882, 4.476, 13.719], [7.362, 5.691, 17.912], [5.527, 6.671, 15.932], [7.848, 0.621, 16.094], [9.87, 6.292, 14.486], [3.569, 0.525, 14.035]]}, "structure_after_r2SCAN": {"cell_angstrom": [10.5, 10.5, 29.0], "elements": "Si Si O O Si O O Si O Si Si Si O O O O Si Si O O O O Si O O O O O Si O Si O O O O O Si O Si O Si O O O O O O O O O Si O Si Si Si Si O Si O O O O O Si Si O O O O O O Si O O O O O O Hf O O O O O Hf O O Hf O Hf O O Hf O O O Hf Hf O Hf Hf O O Hf O O O O Hf Hf O Hf Hf Hf O O O O Hf O O O O O O O Hf O Hf Hf O O Hf O O O O Hf Hf Hf O Hf O O Zr O O Zr Zr O O O O O O Zr O Pb O O Zr O O O Pb Zr", "tags": "1001111011100101110100101010010110101001110001111110100011100001001110101122122121122222211111211212222112122221212111122211111121222121212111221111111111111111111111", "positions_angstrom": [[7.882, 2.524, 11.171], [10.06, 7.42, 6.116], [2.42, 7.739, 7.254], [3.596, 8.211, 9.619], [7.002, 6.649, 16.462], [0.608, 3.463, 9.247], [6.032, 5.835, 9.706], [6.4, 3.985, 6.662], [5.674, 10.111, 10.477], [2.392, 1.562, 11.708], [8.616, 9.504, 13.04], [7.18, 6.887, 5.81], [9.618, 8.591, 7.168], [7.258, 2.737, 12.635], [2.889, 2.609, 8.178], [0.682, 9.56, 9.771], [0.336, 3.567, 10.826], [7.289, 4.843, 9.362], [6.654, 5.325, 5.72], [0.302, 5.11, 11.287], [2.307, 5.9, 5.459], [6.117, 7.909, 5.079], [4.897, 5.274, 10.762], [0.992, 3.598, 6.652], [4.158, 4.133, 9.848], [8.722, 7.001, 5.25], [9.953, 7.463, 10.826], [6.251, 1.048, 8.226], [8.091, 9.01, 7.532], [5.588, 4.975, 12.192], [3.432, 8.661, 8.104], [2.368, 1.016, 10.204], [2.819, 2.122, 15.104], [0.709, 1.144, 8.1], [7.036, 3.521, 10.239], [4.889, 4.062, 7.232], [9.436, 5.988, 11.161], [2.571, 5.163, 7.933], [4.986, 8.916, 5.704], [1.867, 8.156, 11.654], [1.61, 0.178, 9.059], [7.285, 8.878, 12.262], [0.806, 8.001, 5.212], [0.138, 6.085, 6.877], [6.625, 2.439, 6.081], [8.921, 8.66, 14.432], [7.754, 1.073, 10.511], [10.006, 9.512, 12.2], [9.439, 2.877, 11.191], [8.649, 5.545, 9.824], [3.373, 7.815, 11.158], [2.778, 10.134, 8.097], [0.416, 8.716, 11.129], [1.266, 2.675, 7.987], [3.678, 4.028, 8.298], [6.469, 0.862, 6.601], [3.651, 6.233, 11.193], [5.798, 9.519, 11.992], [8.609, 5.742, 12.555], [7.447, 4.266, 7.862], [7.717, 10.283, 6.545], [4.834, 8.659, 7.31], [3.55, 8.438, 5.017], [6.828, 0.213, 9.519], [1.484, 5.181, 6.707], [7.299, 7.582, 7.295], [1.458, 2.892, 11.754], [7.79, 9.501, 9.024], [2.321, 5.325, 15.93], [5.354, 0.035, 5.676], [4.509, 8.514, 12.098], [2.321, 7.546, 5.64], [5.458, 3.431, 14.411], [5.518, 0.112, 13.162], [3.546, 4.41, 23.872], [5.991, 7.904, 23.919], [7.451, 0.91, 20.285], [6.311, 6.152, 22.107], [7.428, 0.904, 22.387], [2.735, 8.252, 17.455], [3.59, 6.149, 21.911], [10.216, 1.214, 20.265], [10.07, 7.719, 19.941], [8.844, 9.652, 21.91], [7.428, 4.403, 22.393], [8.798, 7.905, 23.868], [3.544, 0.905, 23.862], [2.179, 7.901, 22.389], [5.986, 0.9, 23.912], [8.809, 2.52, 19.736], [5.094, 9.551, 18.978], [5.126, 0.97, 15.559], [10.044, 9.844, 20.049], [1.997, 0.373, 12.703], [8.792, 0.906, 23.864], [8.709, 9.853, 18.511], [3.535, 5.941, 19.887], [10.092, 6.152, 23.496], [10.418, 3.813, 15.83], [2.179, 4.404, 22.393], [4.844, 9.65, 23.491], [6.31, 2.654, 22.105], [1.064, 9.653, 22.109], [4.039, 2.19, 16.731], [2.49, 3.043, 17.969], [5.99, 4.399, 23.923], [8.26, 0.49, 13.46], [8.838, 2.658, 21.911], [4.841, 6.151, 23.499], [2.176, 0.904, 22.392], [3.589, 2.66, 21.912], [0.942, 7.488, 18.434], [7.431, 7.902, 22.393], [3.413, 2.721, 19.777], [1.06, 6.152, 22.102], [7.895, 4.428, 20.161], [10.134, 3.005, 18.289], [10.133, 5.846, 18.236], [6.065, 4.056, 18.43], [8.796, 4.41, 23.869], [3.592, 9.65, 21.906], [1.059, 2.653, 22.102], [2.66, 0.901, 20.294], [2.212, 5.895, 18.342], [2.51, 7.839, 20.169], [2.278, 4.354, 20.343], [8.91, 9.52, 16.323], [7.582, 8.095, 16.902], [10.091, 9.652, 23.498], [8.614, 6.269, 19.538], [0.741, 7.9, 23.919], [0.735, 0.904, 23.92], [4.841, 2.653, 23.498], [4.829, 4.136, 16.928], [0.739, 4.4, 23.919], [4.84, 4.306, 20.022], [3.548, 7.903, 23.861], [1.63, 9.938, 16.567], [10.09, 2.653, 23.496], [6.914, 9.652, 19.464], [4.983, 2.181, 18.632], [3.175, 9.718, 19.301], [6.315, 9.651, 22.099], [8.838, 6.154, 21.91], [9.146, 2.37, 16.492], [2.629, 9.598, 14.971], [3.049, 0.44, 17.592], [1.036, 4.33, 17.371], [6.783, 1.478, 14.421], [7.93, 3.111, 15.052], [1.089, 9.608, 18.827], [7.407, 7.862, 20.21], [7.63, 2.734, 18.043], [4.801, 6.419, 18.498], [0.149, 8.36, 16.731], [3.723, 6.464, 16.788], [7.775, 5.905, 15.209], [3.348, 3.999, 13.655], [10.405, 0.56, 16.358], [3.777, 2.071, 12.39], [6.916, 4.506, 13.693], [7.294, 5.758, 17.862], [5.489, 6.745, 15.884], [7.818, 0.675, 16.067], [9.879, 6.342, 14.487], [3.574, 0.539, 14.003]]}, "run_times": ["melt and quench of 2 cells with the learned potential PET-MAD, 64 runs (166 atoms): 2,293 to 5,320 s each on 4 vCPUs (AMD EPYC, Intel Xeon).", "r²SCAN relaxation, 128 runs (166 atoms): 128 to 1,080 s each on 16 vCPUs (AMD EPYC, Intel Xeon).", "HSE06 single point, 4 runs (166 atoms): 468 to 737 s each on 16 vCPUs (AMD EPYC, Intel Xeon)."]}